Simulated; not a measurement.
{"formula": "CaAgZnGe2", "space_group": "I-4m2", "property": "plasma frequency and Fermi velocity", "method": {"name": "r²SCAN", "program": "The DFT code and BoltzTraP2 26.3.1", "known_error": "In our tests on 28 metals, its plasma frequencies missed the measured ones by 13% in the median and were mostly too high, most of all in the magnets Fe and FeSn, at 1.7 and 2.6 times the measured."}, "notes": ["BoltzTraP2 interpolated the bands from 187 irreducible k-points. The sums over the Fermi surface are at 300 K, without spin–orbit coupling. The plasma frequency is Drude's, unscreened. All electrons are taken to have one mean free path λ, which isn't calculated. Correlations that make electrons heavier are left out."], "values": {"plasma_frequency_eV": 4.76, "rms_fermi_velocity_1e5_m_per_s": 9.52, "resistivity_times_mean_free_path_1e-16_ohm_m2": 21.1, "lowest_plasma_frequency_eV": 4.33, "highest_plasma_frequency_eV": 4.97, "resistivity_times_mean_free_path_along_best_axis_1e-16_ohm_m2": 20.0, "resistivity_times_mean_free_path_along_worst_axis_1e-16_ohm_m2": 23.6}, "structure": {"cell": {"a": 4.257, "c": 10.893}, "sites": [["Ca", "2a", 0, 0, 0], ["Ag", "2c", 0, 0.5, 0.25], ["Zn", "2d", 0, 0.5, 0.75], ["Ge", "4e", 0, 0, 0.3881]], "relaxed_in": "r²SCAN", "starting_structure": "a calculated one from the Alexandria database"}, "ground_state": {"method": "r²SCAN", "program": "dft", "energy_above_hull_meV_per_atom": 7, "magnetic_order": "none"}, "notes_on_the_results": {"notes": ["The plasma frequency is 4.97 eV in the ab plane and 4.33 along c, with a root mean square of 4.76. On their own k-mesh, these sums have 0.19 states per eV and atom at the Fermi level.", "The resistivity times λ is 20.0 × 10⁻¹⁶ Ω m² in the ab plane and 23.6 along c, with a harmonic mean of 21.1."]}, "run_times": {"this_property": ["r²SCAN single point with band energies, 3 runs (5 atoms, 512 k-points): from 15 s (bands at 89 k-points) to 31 s (bands at 320 k-points) on 4 vCPUs (AMD EPYC), summing to 69 s.", "BoltzTraP2, band interpolation and Boltzmann transport, 2 runs (5 atoms, 2 bands): 6 s (89 irreducible k-points) and 7 s (187 irreducible k-points) on 4 vCPUs (AMD EPYC).", "Together these used 5.5 vCPU-minutes."]}}